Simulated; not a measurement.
{"formula": "NH6PO4", "space_group": "I-42d", "property": "pair of antisites", "of": {"defect": "N and O on each other's sites", "charge": 0}, "method": {"name": "r²SCAN supercell, relaxed in a fixed cell", "program": "dft", "known_error": "It wasn't checked against measurement; in our tests larger cells changed it by up to 0.52 eV, and may change it by more where the two atoms aren't neighbours or leave their sites."}, "notes": ["Only the neutral defect was calculated, though in a crystal with a gap a charged one may cost less.", "The remaining notes are on the crystal's structure and ground state.", "The gap in r²SCAN is typically 20 to 30% too narrow, by our tests."], "values": {"energy_to_exchange_two_nearby_atoms_eV": null}, "structure": {"cell": {"a": 7.371, "c": 7.633}, "sites": [["N", "4a", 0, 0, 0], ["H", "8d", 0.3551, 0.25, 0.125], ["H", "16e", 0.0185, 0.6136, 0.3264], ["P", "4b", 0, 0, 0.5], ["O", "16e", 0.0881, 0.6493, 0.8632]], "relaxed_in": "r²SCAN", "starting_structure": "a calculated one from the Materials Project"}, "ground_state": {"method": "r²SCAN", "program": "dft", "energy_above_hull_meV_per_atom": 6, "magnetic_order": "none"}, "notes_on_the_results": {"notes": ["Its energy isn't settled. The crystal itself has a lower form, into which the defect lets it relax. With both atoms back on their own sites, the supercell of 96 atoms relaxes to 5 meV per atom under the crystal, or 0.52 eV in all. There H has moved furthest, by 0.23 Å, and to within 0.1 Å the space group is Fdd2. In a supercell of 96 atoms that repeats every 10.4 Å, the calculation gave 1.47 eV for the exchange of N–O (2.86 Å). The swap is set against the supercell relaxed without it, which lies 0.52 eV under the undistorted crystal. A lone swap's energy in this crystal may be very different, so nothing here counts as a value. A learned potential (PET-OMat) finds the crystal itself ready to distort, as DFT does, so DFT started from the undistorted crystal. Other minima weren't looked for, and one may be lower.", "The remaining notes are on the crystal's structure and ground state.", "The crystal lies 6 meV per atom above another structure of this formula, one from the Materials Project in space group Fdd2, made of separate H₂PO₄ and NH₄ groups."]}, "run_times": {"this_property": ["The learned potential PET-OMat, relaxations of a supercell with an antisite pair (96 atoms, 2 defect positions): 2.0 min on 16 vCPUs (AMD EPYC).", "r²SCAN relaxation in a fixed cell, 3 runs (96 atoms, 2×2×2 k-mesh): from 25 s (8 steps) to 35 s (13 steps) on 16 vCPUs (AMD EPYC), summing to 88 s.", "r²SCAN single point, 6 runs (96 atoms): from 20 s (2×2×2 k-mesh, spin-polarised) to 27 s (3×3×3 k-mesh) on 16 vCPUs (AMD EPYC), summing to 2.2 min.", "r²SCAN single point, 2 runs (24 atoms): 9 s (32 k-points) and 10 s (108 k-points) on 4 vCPUs (AMD EPYC).", "Together these used 92 vCPU-minutes.", "Its runs, timed or not, include those on the perfect crystal."]}}